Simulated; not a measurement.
{"formula": "Ba3Ag2Al4", "space_group": "C2/m", "property": "Bader charges", "method": {"name": "r²SCAN, with Bader's analysis of the density", "program": "our DFT code", "known_error": "In our tests on over 100 crystals, our DFT code's and VASP's mean charges of an element differed by 0.01 e in the median, and by about 0.3 e at most, in perchlorates, where our DFT code's match a calculation with all the electrons."}, "notes": ["Sites are numbered by element in the order of the structure's list, and are given only where an element's atoms differ by 0.05 e or more.", "A Bader charge is not an oxidation state: in a salt it's usually smaller, and in an alloy it also counts how the atoms share the space.", "Our own script averages the atoms' charges, and gives any maximum of the density on a bond between two like atoms of a non-metal or metalloid to those atoms.", "Electrons between the atoms, as in an electride, count as an atom's unless the density has a maximum there."], "structure": {"cell": {"a": 12.379, "b": 4.555, "c": 10.838, "beta": 117.71}, "sites": [["Ba", "2a", 0, 0, 0], ["Ba", "4i", 0.4348, 0, 0.3067], ["Ag", "4i", 0.2823, 0, 0.7055], ["Al", "4i", 0.2033, 0, 0.4289], ["Al", "4i", 0.2615, 0, 0.9428]], "relaxed_in": "r²SCAN", "starting_structure": "a calculated one from the Alexandria database"}, "values": {"mean_charges_e": {"Ba": 1.16, "Ag": -1.28, "Al": -0.23}, "charges_of_unlike_sites_e": {"Ba1": 1.2, "Ba2": 1.15, "Al1": 0.0, "Al2": -0.47}, "mean_basin_volumes_Å3": {"Ba": 31.2, "Ag": 33.4, "Al": 27.5}}, "ground_state": {"method": "r²SCAN", "program": "our DFT code", "energy_above_hull_meV_per_atom": 64, "magnetic_order": "none"}, "run_times": {"this_property": ["Our DFT code, r²SCAN single point with Bader charges (9 atoms, 384 k-points): 13 s on 16 vCPUs (AMD EPYC)."]}}